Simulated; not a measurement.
{"molecule": "NbO(NH2)2", "what": "How diamidooxoniobium ionises, takes up an electron and breaks into ions, in the gas", "formula": "H4N2NbO", "ligands": {"NH2": "amido"}, "about": "Each species is calculated as one molecule in vacuum, in its lowest form found. Molecules are chosen to fill series, and some have never been made.", "series": ["The ions of MO(NH2)2, in the gas", "The ions of Nb(O)X2, in the gas", "The ions of NbO(NH2)ₙ, in the gas", "Ions by the loss of O from MO(NH2)2, in the gas", "Ions by the loss of O from Nb(O)X2, in the gas", "Ions by the loss of O from NbO(NH2)ₙ, in the gas", "Ions by the loss of NH2 from MO(NH2)2, in the gas", "Ions by the loss of X from Nb(O)X2, in the gas", "Ions by the loss of NH2 from NbO(NH2)ₙ, in the gas"], "method": {"program": "PySCF 2.15.1, with density fitting. Our own code converges most of its orbitals, by direct minimisation, moves the atoms, and does some of its sums in a faster order.", "structures": "Relaxed in ωB97X-D3(BJ) and def2-TZVP (def2-SVP on C and H past 12 atoms), with core potentials beyond Kr, and with diffuse s and p functions for an anion. Differences of its forces gave the harmonic vibrations. Hirshfeld's charges and spins rest on spherical, spin-restricted Hartree–Fock atoms in their ground configurations, with fractional fillings.", "search": "A neutral's shapes, conformers and spins were searched with the learned potential OrbMol-v2, and then with DFT. Each ion was relaxed in its likely spins, first in def2-SVP, from the neutral's structure, from forms that the potential proposed and, with up to 8 atoms, from stretched and bent ones. It's the lowest form that any start reached, even if its bonds changed. Other isomers weren't searched for, and may lie lower.", "energies": "Differences of single points on those structures, with all electrons and scalar relativity (X2C), in x2c-TZVPPall with diffuse s, p and d functions (on H, x2c-TZVPall with a diffuse s). Each electronic state is the lowest found in ωB97X-D3(BJ), and the other methods start from it. Open shells are unrestricted, and so is a singlet where that was found to lower it. The main method is ωB97M-V, whose VV10 term is added after convergence, and B2GP-PLYP is a double hybrid. Each species has the spin that is lowest in ωB97M-V, unless all three other functionals put another lower. PBE0, and r²SCAN more so, tend to spread a hole or an extra electron too widely, which makes such ions too stable. An anion counts only if it holds its electron, in ωB97M-V and at its own structure, since the energy of one that doesn't depends on the basis.", "CCSD(T)": "On BHandHLYP's determinant of the same state, in x2c-QZVPPall with diffuse s to f functions (on H, x2c-TZVPPall with diffuse s and p). The empty orbitals are cut to the natural ones with fillings over about 10⁻⁴, and MP2 adds the rest. The valence is correlated, with the outer core of groups 1 to 12 and the filled d shell of groups 13 and 14. It isn't extrapolated to a complete basis.", "shared_terms": "Every method's value includes the same spin–orbit shift, from two-component X2C with Boettger's screening, in a split-valence basis, with 30% exact and 70% non-collinear Slater exchange, whose spin part is scaled where a transition metal's spin would otherwise change. In tests that scaling itself lowered a state by up to 0.14 eV (2% of an ionisation energy), and which states had it isn't recorded. The shift can also miss much of a degenerate level's lowering, which matters most in small radicals of heavy metals. Adiabatic values and thresholds are for 0 K, with the same unscaled zero-point energies. Vertical ones have none. An affinity is positive where the anion lies below the neutral.", "neutrals_whose_search_was_refined_in_PBE0-D3(BJ)_in_dft": ["NbO(NH2)2", "NH2"]}, "checks_against_measurements": ["On 24 measured vertical ionisation energies of transition metals' compounds (d⁰ and d¹⁰ halides and oxides, metallocenes and two carbonyls), ωB97M-V is off by a mean of 0.22 eV (2.3%), which passes the limit of 5% that was set beforehand, as do its trends. It had no case like this one, so this counts as unchecked.", "On 23 measured adiabatic ionisation energies of transition metals' compounds (small oxides, carbonyls, Cp compounds and three monofluorides), ωB97M-V is off by a mean of 0.22 eV (2.9%), which passes the limit of 5% that was set beforehand, as do its trends. It had no case like this one, so this counts as unchecked.", "On 36 measured adiabatic electron affinities of transition metals' compounds (mostly oxides and carbonyls, with only two halides), ωB97M-V is off by a mean of 0.20 eV (9.8%), which passes the limit of 12% that was set beforehand, as do its trends. It had no case like this one, so this counts as unchecked.", "On 14 measured vertical detachment energies (two thirds of them of metal halides' closed-shell anions), ωB97M-V is off by a mean of 0.13 eV (2.7%), but that is too few to judge. It gave no value for 1 more. Its mean signed error is -2.0%, and its largest is 0.22 eV. Its differences between related molecules are 17% off, and 5 of the 5 that are clearly not zero have the right sign. The other methods' mean errors are PBE0-D3(BJ) 11.1% on 14, r²SCAN-D4 15.0% on 14, B2GP-PLYP-D3(BJ) 5.4% on 14, CCSD(T) 1.2% on 14.", "On 16 measured thresholds of dissociative ionisation (of halomethanes, three hydrides and three carbonyls), ωB97M-V is off by a mean of 0.25 eV (2.1%), which passes the limit of 3% that was set beforehand, as do its trends. It had no case like this one, so this counts as unchecked.", "Vertical affinities and the other thresholds have no check of their own."], "check_of_the_search": "120 of these molecules, of up to 25 atoms, were drawn at random and calculated again from other starts, with twice the search. Of 63 main-group ones, 59 kept their ionisation energies and adiabatic affinity within 0.05 eV (about 0.5% of an ionisation energy), and in 1 a value changed by over 0.2 eV or only one search found the ion. Of 57 with a transition metal, 54 kept their ionisation energies and adiabatic affinity within 0.05 eV (about 0.5% of an ionisation energy), and in none a value changed by over 0.2 eV or only one search found the ion.", "check_in_a_second_code": "Psi4 1.11 repeated ωB97M-V's single points for 56 small molecules drawn at random, from its own first guess and with no search for the electronic state. Of 99 adiabatic ionisation energies and affinities, 88 agree within 0.02 eV (about 0.2% of an ionisation energy, or 1% of an affinity), and 9 differ by over 0.1 eV. In 8 of those Psi4's total energies are the higher, as they would be if it stopped in a higher state. The median difference is 0.3 meV. ", "doubts": ["Some of these results are doubtful; see the notes after them."], "ionisation": {"vertical_ionisation_energy": {"eV": {"ωB97M-V": 7.32, "PBE0-D3(BJ)": 7.31, "r²SCAN-D4": 7.24, "B2GP-PLYP-D3(BJ)": 7.17, "CCSD(T)": 7.29}, "agreement": "They agree on its sign, and span 0.15 eV (2% of ωB97M-V's).", "of_which_eV": {"spin–orbit": 0.0}}, "adiabatic_ionisation_energy": {"eV": {"ωB97M-V": 7.04, "PBE0-D3(BJ)": 6.99, "r²SCAN-D4": 6.95, "B2GP-PLYP-D3(BJ)": 6.9, "CCSD(T)": 7.01}, "agreement": "They agree on its sign, and span 0.14 eV (2% of ωB97M-V's).", "of_which_eV": {"zero-point": 0.05, "spin–orbit": 0.0}}, "the_ion's_relaxation_from_the_neutral's_structure_in_ωB97M-V_eV": -0.33, "the_orbital_that_is_emptied_in_ωB97M-V": {"percent_on": {"Nb 4d": 66, "Nb 5s": 24, "beyond the free atoms' filled and partly filled shells": 4}, "rms_radius_Å": 1.5, "without_that_electron_it_is_a": "singlet"}}, "attachment": {"vertical_electron_affinity": {"eV": {"ωB97M-V": 0.52, "PBE0-D3(BJ)": 0.41, "r²SCAN-D4": 0.35, "B2GP-PLYP-D3(BJ)": 0.53, "CCSD(T)": 0.63}, "agreement": "They agree on its sign, and span 0.28 eV (54% of ωB97M-V's).", "of_which_eV": {"spin–orbit": 0.0}}, "adiabatic_electron_affinity": {"eV": {"ωB97M-V": 0.63, "PBE0-D3(BJ)": 0.49, "r²SCAN-D4": 0.45, "B2GP-PLYP-D3(BJ)": 0.64, "CCSD(T)": 0.75}, "agreement": "They agree on its sign, and span 0.30 eV (48% of ωB97M-V's).", "of_which_eV": {"zero-point": 0.06, "spin–orbit": 0.0}}, "anion's_vertical_detachment_energy": {"eV": {"ωB97M-V": 0.65, "PBE0-D3(BJ)": 0.51, "r²SCAN-D4": 0.44, "B2GP-PLYP-D3(BJ)": 0.61, "CCSD(T)": 0.72}, "agreement": "They agree on its sign, and span 0.28 eV (43% of ωB97M-V's).", "of_which_eV": {"spin–orbit": 0.0}}, "the_ion's_relaxation_from_the_neutral's_structure_in_ωB97M-V_eV": -0.06, "the_extra_electron's_orbital_in_the_relaxed_anion_in_ωB97M-V": {"percent_on": {"Nb 4d": 56, "Nb 5s": 39}, "rms_radius_Å": 2.0, "without_that_electron_it_is_a": "doublet"}}, "breaking": {"a_threshold_is": "The least energy that an electron has to bring, for two parts at rest in their lowest forms. An ion can appear later than that, since no barrier or rate of breaking is calculated, and attachment happens only at the molecule's resonances, which aren't calculated either. A negative threshold means that the step gives out energy. To break a bond into neutrals or an ion pair, an electron usually has to excite the molecule first, which can take several eV more than the energy given. Only the breaks that are listed were calculated, and another, such as one within a ligand or the loss of H2 or HX, may need less.", "breaks": [{"parts": [{"species": "Nb(NH2)2", "name": "diamidoniobium", "spins": {"Nb(NH2)2": "quartet", "Nb(NH2)2⁺": "triplet", "Nb(NH2)2⁻": "triplet"}, "in_ωB97M-V_eV": {"adiabatic ionisation energy": 6.33, "adiabatic electron affinity": 0.47}}, {"species": "O", "name": "oxygen atom", "spins": {"O": "triplet", "O⁺": "quartet", "O⁻": "doublet"}, "in_ωB97M-V_eV": {"adiabatic ionisation energy": 13.79, "adiabatic electron affinity": 1.47}}], "thresholds": [{"bond dissociation energy at 0 K": "NbO(NH2)2 → Nb(NH2)2 + O", "eV": {"ωB97M-V": 7.73, "PBE0-D3(BJ)": 7.59, "r²SCAN-D4": 7.91, "B2GP-PLYP-D3(BJ)": 8.02, "CCSD(T)": 7.99}, "agreement": "They agree on its sign, and span 0.43 eV (6% of ωB97M-V's).", "of_which_eV": {"zero-point": -0.14, "spin–orbit": 0.0}}, {"dissociative ionisation": "e⁻ + NbO(NH2)2 → Nb(NH2)2⁺ + O + 2 e⁻", "eV": {"ωB97M-V": 14.06, "PBE0-D3(BJ)": 13.92, "r²SCAN-D4": 14.18, "B2GP-PLYP-D3(BJ)": 14.3, "CCSD(T)": 14.35}, "agreement": "They agree on its sign, and span 0.43 eV (3% of ωB97M-V's).", "of_which_eV": {"zero-point": -0.09, "spin–orbit": 0.0}, "dissociation_energy_of_NbO(NH2)2⁺_into_these_in_ωB97M-V_eV": 7.02}, {"dissociative ionisation": "e⁻ + NbO(NH2)2 → Nb(NH2)2 + O⁺ + 2 e⁻", "eV": {"ωB97M-V": 21.52, "PBE0-D3(BJ)": 21.42, "r²SCAN-D4": 21.59, "B2GP-PLYP-D3(BJ)": 21.66, "CCSD(T)": 21.49}, "agreement": "They agree on its sign, and span 0.24 eV (1% of ωB97M-V's).", "of_which_eV": {"zero-point": -0.14, "spin–orbit": 0.0}, "dissociation_energy_of_NbO(NH2)2⁺_into_these_in_ωB97M-V_eV": 14.48}, {"dissociative attachment": "e⁻ + NbO(NH2)2 → Nb(NH2)2⁻ + O", "eV": {"ωB97M-V": 7.27, "PBE0-D3(BJ)": 7.32, "r²SCAN-D4": 7.68, "B2GP-PLYP-D3(BJ)": 7.68, "CCSD(T)": 7.45}, "agreement": "They agree on its sign, and span 0.41 eV (6% of ωB97M-V's).", "of_which_eV": {"zero-point": -0.19, "spin–orbit": 0.0}, "dissociation_energy_of_NbO(NH2)2⁻_into_these_in_ωB97M-V_eV": 7.9}, {"dissociative attachment": "e⁻ + NbO(NH2)2 → Nb(NH2)2 + O⁻", "eV": {"ωB97M-V": 6.26, "PBE0-D3(BJ)": 6.23, "r²SCAN-D4": 6.42, "B2GP-PLYP-D3(BJ)": 6.64, "CCSD(T)": 6.59}, "agreement": "They agree on its sign, and span 0.41 eV (7% of ωB97M-V's).", "of_which_eV": {"zero-point": -0.14, "spin–orbit": 0.0}, "dissociation_energy_of_NbO(NH2)2⁻_into_these_in_ωB97M-V_eV": 6.9}, {"ion pair": "e⁻ + NbO(NH2)2 → Nb(NH2)2⁺ + O⁻ + e⁻", "eV": {"ωB97M-V": 12.59, "PBE0-D3(BJ)": 12.55, "r²SCAN-D4": 12.69, "B2GP-PLYP-D3(BJ)": 12.92, "CCSD(T)": 12.96}, "agreement": "They agree on its sign, and span 0.41 eV (3% of ωB97M-V's).", "of_which_eV": {"zero-point": -0.09, "spin–orbit": 0.0}}]}, {"parts": [{"species": "NbO(NH2)", "name": "amidooxoniobium", "spins": {"NbO(NH2)": "triplet", "NbO(NH2)⁺": "doublet", "NbO(NH2)⁻": "quartet"}, "in_ωB97M-V_eV": {"adiabatic ionisation energy": 6.83, "adiabatic electron affinity": 0.99}}, {"species": "NH2", "name": "amino radical", "spins": {"NH2": "doublet", "NH2⁺": "triplet", "NH2⁻": "singlet"}, "in_ωB97M-V_eV": {"adiabatic ionisation energy": 11.11, "adiabatic electron affinity": 0.67}}], "thresholds": [{"bond dissociation energy at 0 K": "NbO(NH2)2 → NbO(NH2) + NH2", "eV": {"ωB97M-V": 4.53, "PBE0-D3(BJ)": 4.42, "r²SCAN-D4": 4.4, "B2GP-PLYP-D3(BJ)": 4.56, "CCSD(T)": 4.61}, "agreement": "They agree on its sign, and span 0.21 eV (5% of ωB97M-V's).", "of_which_eV": {"zero-point": -0.19, "spin–orbit": -0.01}}, {"dissociative ionisation": "e⁻ + NbO(NH2)2 → NbO(NH2)⁺ + NH2 + 2 e⁻", "eV": {"ωB97M-V": 11.37, "PBE0-D3(BJ)": 11.29, "r²SCAN-D4": 11.25, "B2GP-PLYP-D3(BJ)": 11.29, "CCSD(T)": 11.38}, "agreement": "They agree on its sign, and span 0.13 eV (1% of ωB97M-V's).", "of_which_eV": {"zero-point": -0.15, "spin–orbit": 0.0}, "dissociation_energy_of_NbO(NH2)2⁺_into_these_in_ωB97M-V_eV": 4.32}, {"dissociative ionisation": "e⁻ + NbO(NH2)2 → NbO(NH2) + NH2⁺ + 2 e⁻", "eV": {"ωB97M-V": 15.64, "PBE0-D3(BJ)": 15.51, "r²SCAN-D4": 15.48, "B2GP-PLYP-D3(BJ)": 15.64, "CCSD(T)": 15.74}, "agreement": "They agree on its sign, and span 0.26 eV (2% of ωB97M-V's).", "of_which_eV": {"zero-point": -0.25, "spin–orbit": -0.01}, "dissociation_energy_of_NbO(NH2)2⁺_into_these_in_ωB97M-V_eV": 8.6}, {"dissociative attachment": "e⁻ + NbO(NH2)2 → NbO(NH2)⁻ + NH2", "eV": {"ωB97M-V": 3.55, "PBE0-D3(BJ)": 3.42, "r²SCAN-D4": 3.43, "B2GP-PLYP-D3(BJ)": 3.66, "CCSD(T)": 3.57}, "agreement": "They agree on its sign, and span 0.24 eV (7% of ωB97M-V's).", "of_which_eV": {"zero-point": -0.23, "spin–orbit": 0.0}, "dissociation_energy_of_NbO(NH2)2⁻_into_these_in_ωB97M-V_eV": 4.18}, {"dissociative attachment": "e⁻ + NbO(NH2)2 → NbO(NH2) + NH2⁻", "eV": {"ωB97M-V": 3.86, "PBE0-D3(BJ)": 3.88, "r²SCAN-D4": 3.87, "B2GP-PLYP-D3(BJ)": 3.91, "CCSD(T)": 3.89}, "agreement": "They agree on its sign, and span 0.05 eV (1% of ωB97M-V's).", "of_which_eV": {"zero-point": -0.2, "spin–orbit": -0.01}, "dissociation_energy_of_NbO(NH2)2⁻_into_these_in_ωB97M-V_eV": 4.5}, {"ion pair": "e⁻ + NbO(NH2)2 → NbO(NH2)⁺ + NH2⁻ + e⁻", "eV": {"ωB97M-V": 10.7, "PBE0-D3(BJ)": 10.75, "r²SCAN-D4": 10.71, "B2GP-PLYP-D3(BJ)": 10.65, "CCSD(T)": 10.66}, "agreement": "They agree on its sign, and span 0.10 eV (1% of ωB97M-V's).", "of_which_eV": {"zero-point": -0.16, "spin–orbit": 0.0}}]}], "notes": ["In ωB97M-V the lowest dissociative ionisation here is e⁻ + NbO(NH2)2 → NbO(NH2)⁺ + NH2 + 2 e⁻, at 11.37 eV. It's the lowest in the other methods too.", "In ωB97M-V the lowest dissociative attachment here is e⁻ + NbO(NH2)2 → NbO(NH2)⁻ + NH2, at 3.55 eV. It's the lowest in the other methods too."]}, "structures": [{"species": "NbO(NH2)2", "spin": "doublet", "⟨S²⟩_in_ωB97M-V": 0.75, "in_ωB97X-D3(BJ)": {"parts": [{"part": "Nb", "count": 1, "Hirshfeld_charge_e": 0.76, "Hirshfeld_spin": 0.98}, {"part": "O", "count": 1, "distances_Å": {"Nb–O": 1.696}, "Hirshfeld_charge_e": -0.44, "Hirshfeld_spin": 0.0}, {"part": "NH2", "count": 2, "distances_Å": {"Nb–N": 1.991}, "Hirshfeld_charge_e": -0.16, "Hirshfeld_spin": 0.01}], "angles_degrees": {"N–Nb–N": [128], "N–Nb–O": [116]}, "zero_point_energy_eV": 1.454, "harmonic_wavenumbers_cm⁻¹": "67 157 231 415 419 504 542 565 577 657 697 1039 1562 1566 3568 3570 3655 3655", "atoms_Å": "Nb 0.000 0.000 0.000; O -0.320 -1.430 -0.853; N 1.723 0.906 -0.420; H 2.089 1.761 -0.023; H 2.388 0.555 -1.098; N -1.395 0.575 1.299; H -1.391 1.390 1.897; H -2.253 0.062 1.458"}}, {"species": "NbO(NH2)2⁺", "spin": "singlet", "spins_relaxed": ["singlet", "triplet"], "starts_relaxed": {"by the learned potential": 30, "by DFT": 8}, "in_ωB97X-D3(BJ)": {"parts": [{"part": "Nb", "count": 1, "Hirshfeld_charge_e": 1.24}, {"part": "O", "count": 1, "distances_Å": {"Nb–O": 1.659}, "Hirshfeld_charge_e": -0.29}, {"part": "NH2", "count": 2, "distances_Å": {"Nb–N": 1.926}, "Hirshfeld_charge_e": 0.03}], "angles_degrees": {"N–Nb–N": [113], "N–Nb–O": [108]}, "zero_point_energy_eV": 1.505, "harmonic_wavenumbers_cm⁻¹": "164 214 254 421 530 593 627 693 730 763 766 1117 1562 1566 3522 3529 3610 3611", "atoms_Å": "Nb 0.000 0.000 0.000; O -0.591 -0.882 -1.274; N 1.355 1.187 -0.679; H 1.720 2.017 -0.219; H 1.693 1.158 -1.636; N -1.475 0.925 0.822; H -1.417 1.725 1.446; H -2.445 0.777 0.557"}}, {"species": "NbO(NH2)2⁻", "spin": "singlet", "spins_relaxed": ["singlet", "triplet"], "electronic_energies_of_other_low_spins_over_this_one_eV": {"triplet": {"ωB97M-V": 0.39, "PBE0-D3(BJ)": 0.27, "r²SCAN-D4": 0.3, "B2GP-PLYP-D3(BJ)": 0.5}}, "starts_relaxed": {"by the learned potential": 52, "by DFT": 14}, "in_ωB97X-D3(BJ)": {"parts": [{"part": "Nb", "count": 1, "Hirshfeld_charge_e": 0.16}, {"part": "O", "count": 1, "distances_Å": {"Nb–O": 1.719}, "Hirshfeld_charge_e": -0.54}, {"part": "NH2", "count": 2, "distances_Å": {"Nb–N": 2.032}, "Hirshfeld_charge_e": -0.31}], "angles_degrees": {"N–Nb–N": [133], "N–Nb–O": [113, 114]}, "zero_point_energy_eV": 1.398, "harmonic_wavenumbers_cm⁻¹": "113 141 226 318 319 354 366 468 476 582 622 981 1545 1546 3575 3576 3672 3672", "atoms_Å": "Nb 0.000 0.000 0.000; O -0.198 -1.582 -0.641; N 1.711 0.913 -0.609; H 2.079 1.823 -0.379; H 2.352 0.452 -1.241; N -1.524 0.578 1.214; H -1.666 1.441 1.715; H -2.303 -0.040 1.401"}}], "notes_on_the_results": {"doubts": ["ωB97M-V is 0.37 eV from CCSD(T) for e⁻ + NbO(NH2)2 → Nb(NH2)2⁺ + O⁻ + e⁻, so the main value is unsure.", "CCSD(T) is unsure, since its triples move it by 0.67 eV for e⁻ + NbO(NH2)2 → Nb(NH2)2 + O⁺ + 2 e⁻ (and over 0.6 eV for 1 more threshold).", "In the reference determinant of CCSD(T), Nb(NH2)2⁻ is a mixture of spins (⟨S²⟩ is 2.28, against 2.00 for a pure triplet), which makes CCSD(T) and B2GP-PLYP-D3(BJ) less sure.", "The doublet of NbO(NH2)⁻ lies too close to its quartet to be sure of its spin."]}, "run_times": ["ωB97X-D3(BJ) relaxations of a neutral species, with its vibrations, and its single points in four functionals and with spin–orbit coupling, and its ions at that structure, its Hartree–Fock orbitals and its dipole in small fields, in PySCF, 5 runs (1 to 8 atoms): 36 to 848 s each on 4 vCPUs (AMD EPYC).", "CCSD(T) in a quadruple-zeta basis, in PySCF, 6 runs (8 atoms): 92 to 613 s each on 16 vCPUs (AMD EPYC).", "search over the ions' shapes, conformers and spins, with the learned potential OrbMol-v2, 4 runs (3 to 8 atoms): 16 to 58 s each on 4 vCPUs (AMD EPYC).", "ωB97X-D3(BJ) relaxations of a cation, with its vibrations, and its single points in four functionals and with spin–orbit coupling, in PySCF, 5 runs (1 to 8 atoms): 7 to 680 s each on 4 vCPUs (AMD EPYC).", "ωB97X-D3(BJ) relaxations of an anion, with its vibrations, and its single points in four functionals and with spin–orbit coupling, in PySCF, 5 runs (1 to 8 atoms): 10 to 1,340 s each on 4 vCPUs (AMD EPYC).", "search over shapes, conformers and spins, with the learned potential OrbMol-v2, 2 runs (5 to 7 atoms): 23 to 31 s each on 4 vCPUs (AMD EPYC).", "CCSD(T) in a quadruple-zeta basis, in PySCF, 9 runs (5 to 7 atoms): 105 to 603 s each on 8 vCPUs (AMD EPYC, Intel Xeon).", "CCSD(T) in a quadruple-zeta basis, in PySCF, 6 runs (1 to 3 atoms): 5 to 10 s each on 4 vCPUs (AMD EPYC)."]}